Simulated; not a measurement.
{"formula": "Tb2MgGe2", "space_group": "P4/mbm", "property": "relaxed structure and formation energy", "method": {"name": "r²SCAN", "program": "our DFT code", "known_error": "On compounds of trivalent lanthanides with 4f in the core in our tests, it missed measured volumes by 1.5% and five formation enthalpies by 0.1 eV per atom on average. Its competing phases and elements may have used one too. Put on one zero, their energies agreed within 0.13 meV per atom in nine of ten, but about one magnetic run in fifty ended in another state."}, "notes": ["A learned potential took the relaxation's first steps, and DFT finished it. No distortion of lower symmetry was looked for, except any that an order of spins or orbitals brings, so the crystal may be unstable against one.", "The hull is built from a list of measured and predicted phases of these elements, in the same method. Most of those were relaxed by a learned potential and then loosely by DFT, which in a few left the potential's cell as it was.", "The states at the Fermi level are averaged over about 0.1 eV.", "Our list of phases has no other structure of this formula, so none was compared.", "Tb is calculated as trivalent, with its 4f electrons held in the core, so their moment and levels are left out. Its PAW file is pslibrary's, regenerated with an added f projector that was set by agreement with VASP."], "values": {"formation_energy_eV_per_atom": -0.883, "energy_above_hull_meV_per_atom": 0, "band_gap_eV": 0.0, "states_at_fermi_level_per_eV_per_atom": 0.26, "unenhanced_sommerfeld_coefficient_mJ_per_K2_per_mol_of_atoms": 0.61, "density_g_per_cm3": 7.21, "volume_Å3_per_atom": 22.45, "magnetic_order_without_4f_moments": "none", "dimensions_of_bonding": 3, "is_polar": false, "nearest_neighbours_Å": {"Ge–Ge": 2.51, "Mg–Ge": 2.89, "Tb–Ge": 2.95}, "neighbours": {"Tb": "6 Ge (2 at 2.95 and 4 at 3.07 Å), 4 Mg at 3.42 Å and 1 Tb at 3.66 Å", "Mg": "4 Ge at 2.89 Å and 8 Tb at 3.42 Å", "Ge": "1 Ge at 2.51 Å, 2 Mg at 2.89 Å and 6 Tb (2 at 2.95 and 4 at 3.07 Å)"}, "lowest_mixture_of_other_formulas": [{"formula": "Tb4MgGe4", "space_group": "Pnma", "share_of_atoms": 0.6, "formation_energy_eV_per_atom": -0.921, "structure_is_from": "the Materials Project"}, {"formula": "TbMgGe", "space_group": "I4/mmm", "share_of_atoms": 0.4, "formation_energy_eV_per_atom": -0.752, "structure_is_by_analogy": true}], "energy_above_that_mixture_meV_per_atom": -29}, "structure": {"cell": {"a": 7.272, "c": 4.245}, "sites": [["Tb", "4g", 0.178, 0.678, 0], ["Mg", "2b", 0, 0, 0.5], ["Ge", "4h", 0.3778, 0.8778, 0.5]], "relaxed_in": "r²SCAN", "before_relaxation": {"source": "a calculated one from the Materials Project", "space_group": "P4/mbm", "cell": {"a": 7.27, "c": 4.245}, "sites": [["Tb", "4g", 0.1777, 0.6777, 0], ["Mg", "2b", 0, 0, 0.5], ["Ge", "4h", 0.3776, 0.8776, 0.5]]}}, "measured": ["The measured magnetic order is antiferromagnetic (quoted by Menouer et al., Scientific Reports, 2021). The calculation holds the 4f electrons of Tb in the core, and so leaves out their moments.", "A real order can be non-collinear, or repeat over a longer distance than any of the few arrangements that are calculated."], "notes_on_the_results": {"notes": ["The formation energy is relative to hcp Tb (with weak ferromagnetic 5d moments in r²SCAN; another order or stacking of that metal may lie slightly lower), hcp Mg and diamond Ge.", "The relaxed crystal is itself among the listed phases, one from the Materials Project, and the Materials Project or the COD lists a sample in its space group.", "Formation energies here have false steps from one lanthanide to the next. The energy above the hull mostly cancels these steps. These calculations overstate the lanthanides' contraction. In our r²SCAN tests against measured cells, insulators' volumes were typically 2% too large with Pr or Nd and 1 to 2% too small with Dy to Tm, against 0.5% too large with Y, La or Lu.", "No lower state came from starting with parallel spins.", "Its electrons could fill whole bands, but these overlap the next by at least 0.79 eV.", "In r²SCAN the crystal came out without moments, but a metal with much Tb can have a lower state with weak 5d moments, as the element has. Its formation energy, and any height above the hull, would then be slightly too high."]}, "run_times": {"relaxation_and_ground_state": ["The learned potential PET-OMat, first guess at the structure, which DFT may not use (10 atoms): 10 s on 4 vCPUs (AMD EPYC).", "Our DFT code, r²SCAN single point, 5 runs (10 atoms): from 7 s (160 k-points, light settings) to 16 s (384 k-points) on 4 vCPUs (AMD EPYC), summing to 59 s.", "Our DFT code, r²SCAN relaxation (10 atoms, 225 k-points, 5 steps): 8 s on 16 vCPUs (AMD EPYC).", "Our DFT code, r²SCAN single point with band energies (10 atoms, 192 k-points, bands at 118 k-points): 10 s on 16 vCPUs (AMD EPYC).", "Together these used 9.4 vCPU-minutes."]}}